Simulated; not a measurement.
{"material": "amorphous SiO₂/largely crystalline HfO₂ with an oxide layer of 50% Mg and 50% Th", "family": "dipole layers between amorphous silica and largely crystalline hafnia", "design": {"dopant": "Th", "codopant": "Mg", "share": 50}, "added_cations_1e14_per_cm2": {"Mg": 3.63, "Th": 3.63}, "method": "Learned potentials made this structure. NEP89 quenched the two films, and PET-MAD relaxed them, and then, with every mass set to 25 u, melted the middle of the stack at 5000 K, held it at 3200 K for 4.5 ps, cooled it to 1400 K in 9 ps and then to 100 K, and relaxed it. r²SCAN at 500 eV (PAW, Γ point, dipole correction) then relaxed it for up to 12 steps, towards 0.12 eV/Å. Atoms tagged 0 stayed where the potentials put them, and those tagged 2 moved as one body. The undoped stacks' and crystalline oxides' values were calculated beforehand in the DFT code, with the same PAW files. A threshold shift is the vacuum step of a blank, which is the same stack with a layer of HfO₂, less this stack's.", "check_against_measurements": "This method missed its check: for six elements, differences between mean shifts were 0.32 V off, where 0.25 was allowed and predicting no change gives 0.44. That supports a large change's direction, and not its size. The other quantities are unchecked. No measured shift was compared for Th.", "limits": "There is no silicon channel, gate metal or fixed charge, and the layer was put at the interface by hand. The potentials have no explicit long-range electrostatics. PET-MAD's energies favour large dipoles more than r²SCAN's do, so it probably exaggerates differences between layers. The slab's free faces can set its gap. The melt's height is fixed by an assumed volume for each oxide, which the added thickness mostly repeats.", "note": "This is one small glass. Its step scatters from glass to glass by 0.6 to 1.2 V, depending on the layer, so only the mean of many is a prediction. A state's shares are as the DFT code divides it among the atoms, and another division would give other shares.", "zero_of_the_shifts": "The blank only adds HfO₂ to HfO₂, which should shift nothing, yet its vacuum step lies 0.26 ± 0.05 V from that of the stack with no layer, for an unknown cause. So the zero of these shifts is unsure by about that much, and those from the blank were mostly more negative than the measured ones.", "threshold_shift_of_all_cells_V": {"mean": -0.279, "standard_error": 0.066, "cells": 128, "mean_from_the_stack_with_no_layer": -0.014}, "r2SCAN": {"vacuum_step_hafnia_less_silica_eV": -1.082, "slab_gap_eV": 4.54, "highest_filled_state_shares": {"O": 0.95, "Si": 0.0, "Hf": 0.05, "Th": 0.0, "Mg": 0.0}, "lowest_empty_state_shares": {"O": 0.44, "Si": 0.01, "Hf": 0.45, "Th": 0.07, "Mg": 0.03}, "threshold_shift_V": -0.526, "largest_force_left_eV_per_angstrom": 0.1, "dopants": {"Mg": {"effective_coordination_number": 4.07, "oxygen_bond_angstrom": 2.049, "share_of_its_oxygens_on_Si": 0.29, "share_of_its_oxygens_on_Hf": 0.59}, "Th": {"effective_coordination_number": 4.93, "oxygen_bond_angstrom": 2.301, "share_of_its_oxygens_on_Si": 0.35, "share_of_its_oxygens_on_Hf": 0.53}}, "Si_O_Si_bridges": 45, "oxygens_on_one_Si": 7, "O_O_bonds": 0}, "structure_from_the_learned_potentials": {"cell_angstrom": [10.5, 10.5, 29.0], "elements": "O O O Si O Si O Si O O O Si Si O Si O Si O O Si O O O Si Si O O O Si Si O Si O Si O Si O Si O Si O O Si O Si O O O O Si O O O O O O O O O O Si O Si O Si O O O O O Si O Hf Hf O Hf O O O O O O Hf O Hf Hf O Hf O Hf O O O O O Hf Hf Hf O O Hf O Hf O O O O Hf Hf O O O Hf O O O Hf O O Hf O O O Hf O O O O O O Hf O Hf O O O Hf O O Hf O O Hf O O Th O O O O Th Mg Mg O O O Mg Th O O Th O O Mg", "tags": "11101001101000111110100100000011100101010110010010110101001111001000111022211212212212111122111211121212112121212212112221222121211121221212122111111111111111111111", "positions_angstrom": [[2.429, 5.832, 10.02], [3.182, 3.531, 11.784], [4.675, 1.52, 12.482], [3.048, 6.274, 8.587], [5.793, 5.862, 10.054], [3.704, 4.766, 6.122], [3.866, 1.414, 7.632], [4.65, 3.18, 12.399], [2.241, 7.504, 12.089], [5.513, 8.206, 5.507], [7.508, 5.595, 12.143], [8.765, 9.824, 6.44], [5.03, 0.634, 8.449], [2.208, 0.648, 5.683], [4.786, 0.187, 11.505], [5.396, 4.309, 16.522], [5.649, 7.195, 9.138], [0.06, 7.09, 10.716], [8.939, 1.81, 9.824], [8.962, 6.721, 6.631], [6.819, 5.965, 14.676], [8.94, 5.704, 7.91], [10.147, 10.12, 5.595], [1.474, 6.424, 11.171], [7.987, 1.631, 8.426], [7.657, 6.452, 5.66], [0.04, 3.918, 9.068], [5.44, 9.821, 7.557], [5.764, 9.775, 5.95], [8.961, 4.293, 8.707], [3.745, 9.628, 12.069], [6.824, 8.731, 11.491], [0.941, 1.306, 9.267], [3.611, 1.467, 6.032], [2.461, 5.691, 5.519], [8.092, 5.64, 13.657], [8.666, 0.412, 7.629], [9.934, 8.579, 11.047], [1.766, 6.825, 7.765], [0.925, 10.177, 9.275], [6.324, 6.992, 7.704], [7.983, 4.4, 9.974], [1.631, 3.562, 12.278], [6.371, 1.542, 8.499], [6.106, 6.777, 6.099], [8.416, 8.545, 11.533], [8.414, 3.063, 7.777], [5.112, 5.533, 5.696], [4.494, 0.471, 9.945], [1.471, 6.856, 6.156], [6.3, 8.37, 10.003], [1.931, 9.628, 10.436], [4.819, 0.511, 5.355], [1.174, 5.172, 12.222], [8.879, 8.308, 7.036], [5.818, 3.677, 11.402], [3.632, 4.993, 7.742], [3.628, 3.132, 5.709], [6.351, 10.283, 11.672], [10.005, 9.513, 9.731], [2.116, 9.168, 12.1], [6.257, 7.973, 12.777], [1.202, 9.896, 6.102], [1.726, 8.403, 5.622], [6.775, 4.892, 10.906], [1.096, 9.805, 7.706], [4.09, 7.516, 8.785], [7.354, 10.024, 5.623], [4.9, 3.547, 13.95], [0.574, 2.741, 11.374], [10.481, 2.439, 9.884], [10.402, 6.494, 5.889], [4.126, 9.47, 23.211], [9.383, 9.465, 23.223], [5.273, 0.717, 23.645], [2.9, 9.665, 19.449], [2.18, 9.087, 17.671], [0.347, 2.465, 21.826], [0.662, 4.221, 16.007], [5.599, 5.969, 21.826], [5.269, 4.22, 23.64], [7.09, 7.771, 19.947], [4.122, 5.967, 23.21], [8.129, 2.466, 21.64], [5.617, 4.467, 18.485], [1.464, 0.717, 22.108], [6.93, 4.313, 20.044], [0.501, 7.735, 18.01], [4.588, 6.33, 18.801], [8.465, 6.034, 19.514], [0.35, 9.467, 21.828], [8.124, 5.969, 21.639], [0.135, 0.809, 15.597], [7.126, 9.522, 17.796], [1.599, 0.672, 20.021], [1.459, 7.716, 22.104], [5.912, 7.762, 18.223], [2.628, 2.362, 19.45], [9.644, 7.752, 19.699], [2.833, 0.722, 23.584], [8.976, 0.366, 16.644], [0.026, 7.712, 23.638], [2.821, 5.82, 19.517], [5.269, 7.718, 23.642], [7.421, 1.351, 15.762], [7.027, 0.67, 20.06], [8.087, 0.718, 23.602], [1.49, 2.241, 15.684], [4.124, 2.467, 23.213], [1.733, 5.916, 17.872], [2.872, 5.964, 21.622], [5.244, 7.684, 16.308], [1.46, 4.215, 22.106], [2.878, 9.478, 21.623], [3.93, 3.954, 19.377], [5.604, 9.47, 21.831], [8.15, 2.5, 19.422], [6.541, 2.565, 18.186], [2.829, 4.218, 23.579], [9.381, 2.463, 23.223], [0.344, 5.964, 21.823], [0.808, 7.875, 15.785], [8.084, 7.718, 23.596], [6.714, 4.218, 22.122], [0.026, 4.214, 23.641], [3.9, 0.986, 18.878], [2.876, 2.465, 21.622], [9.407, 4.195, 19.637], [2.83, 7.719, 23.574], [1.891, 7.728, 19.865], [8.45, 9.48, 19.447], [9.117, 3.056, 17.418], [9.378, 5.963, 23.222], [9.708, 9.221, 17.698], [8.083, 4.216, 23.596], [8.133, 9.475, 21.64], [0.264, 4.284, 18.065], [0.03, 0.714, 23.643], [9.127, 0.845, 18.74], [6.718, 0.718, 22.126], [4.747, 9.13, 19.032], [5.603, 2.468, 21.832], [6.714, 7.718, 22.123], [1.5, 4.22, 19.923], [7.069, 5.972, 18.017], [7.493, 3.515, 15.926], [9.738, 6.06, 17.794], [3.11, 1.198, 15.58], [0.293, 9.212, 12.291], [1.557, 3.171, 13.826], [3.203, 8.844, 15.578], [4.733, 1.326, 14.566], [4.833, 5.424, 15.014], [1.572, 2.614, 17.751], [8.653, 4.196, 14.14], [9.272, 6.726, 13.914], [5.758, 0.502, 18.587], [0.934, 5.934, 14.685], [3.117, 6.491, 14.877], [8.756, 9.504, 15.118], [6.844, 8.466, 14.834], [2.046, 9.495, 13.79], [5.122, 9.91, 14.845], [0.087, 9.388, 14.383]]}, "structure_after_r2SCAN": {"cell_angstrom": [10.5, 10.5, 29.0], "elements": "O O O Si O Si O Si O O O Si Si O Si O Si O O Si O O O Si Si O O O Si Si O Si O Si O Si O Si O Si O O Si O Si O O O O Si O O O O O O O O O O Si O Si O Si O O O O O Si O Hf Hf O Hf O O O O O O Hf O Hf Hf O Hf O Hf O O O O O Hf Hf Hf O O Hf O Hf O O O O Hf Hf O O O Hf O O O Hf O O Hf O O O Hf O O O O O O Hf O Hf O O O Hf O O Hf O O Hf O O Th O O O O Th Mg Mg O O O Mg Th O O Th O O Mg", "tags": "11101001101000111110100100000011100101010110010010110101001111001000111022211212212212111122111211121212112121212212112221222121211121221212122111111111111111111111", "positions_angstrom": [[2.426, 5.841, 10.015], [3.179, 3.557, 11.764], [4.64, 1.517, 12.465], [3.048, 6.274, 8.587], [5.767, 5.851, 10.022], [3.704, 4.766, 6.122], [3.866, 1.414, 7.632], [4.644, 3.172, 12.368], [2.192, 7.536, 12.061], [5.513, 8.206, 5.507], [7.456, 5.616, 12.087], [8.765, 9.824, 6.44], [5.03, 0.634, 8.449], [2.208, 0.648, 5.683], [4.768, 0.177, 11.503], [5.251, 4.396, 16.43], [5.642, 7.196, 9.13], [0.035, 7.101, 10.653], [8.934, 1.812, 9.825], [8.962, 6.721, 6.631], [6.765, 5.975, 14.61], [8.94, 5.704, 7.91], [10.147, 10.12, 5.595], [1.447, 6.453, 11.132], [7.987, 1.631, 8.426], [7.657, 6.452, 5.66], [0.04, 3.918, 9.068], [5.44, 9.821, 7.557], [5.764, 9.775, 5.95], [8.961, 4.293, 8.707], [3.733, 9.6, 12.031], [6.79, 8.729, 11.458], [0.922, 1.326, 9.219], [3.611, 1.467, 6.032], [2.461, 5.691, 5.519], [8.038, 5.665, 13.593], [8.666, 0.412, 7.629], [9.893, 8.581, 11.008], [1.766, 6.825, 7.765], [0.898, 10.2, 9.26], [6.324, 6.992, 7.704], [7.97, 4.39, 9.958], [1.623, 3.594, 12.238], [6.371, 1.542, 8.499], [6.106, 6.777, 6.099], [8.378, 8.528, 11.493], [8.414, 3.063, 7.777], [5.112, 5.533, 5.696], [4.494, 0.476, 9.942], [1.471, 6.856, 6.156], [6.286, 8.391, 9.964], [1.91, 9.684, 10.422], [4.819, 0.511, 5.355], [1.133, 5.189, 12.156], [8.879, 8.308, 7.036], [5.805, 3.648, 11.352], [3.632, 4.993, 7.742], [3.628, 3.132, 5.709], [6.338, 10.284, 11.676], [9.979, 9.535, 9.708], [2.08, 9.206, 12.066], [6.184, 7.948, 12.707], [1.202, 9.896, 6.102], [1.726, 8.403, 5.622], [6.745, 4.877, 10.866], [1.096, 9.805, 7.706], [4.09, 7.516, 8.785], [7.354, 10.024, 5.623], [4.93, 3.566, 13.906], [0.583, 2.724, 11.363], [10.474, 2.44, 9.876], [10.402, 6.494, 5.889], [4.027, 9.558, 23.077], [9.284, 9.553, 23.089], [5.174, 0.805, 23.511], [2.794, 9.754, 19.316], [2.057, 9.172, 17.556], [0.248, 2.553, 21.692], [0.531, 4.239, 15.921], [5.499, 6.057, 21.692], [5.17, 4.308, 23.506], [6.974, 7.855, 19.815], [4.023, 6.054, 23.076], [8.03, 2.553, 21.506], [5.49, 4.558, 18.383], [1.365, 0.805, 21.974], [6.822, 4.401, 19.916], [0.388, 7.824, 17.885], [4.487, 6.426, 18.736], [8.356, 6.11, 19.38], [0.25, 9.555, 21.694], [8.025, 6.057, 21.505], [0.047, 0.883, 15.497], [7.031, 9.571, 17.632], [1.495, 0.754, 19.892], [1.36, 7.804, 21.97], [5.801, 7.833, 18.101], [2.521, 2.442, 19.331], [9.529, 7.832, 19.566], [2.734, 0.81, 23.45], [8.858, 0.461, 16.515], [-0.073, 7.799, 23.504], [2.696, 5.906, 19.384], [5.169, 7.805, 23.507], [7.232, 1.41, 15.661], [6.91, 0.742, 19.914], [7.988, 0.805, 23.467], [1.421, 2.286, 15.617], [4.024, 2.554, 23.079], [1.625, 5.999, 17.73], [2.773, 6.051, 21.487], [5.15, 7.668, 16.186], [1.361, 4.303, 21.972], [2.778, 9.566, 21.489], [3.796, 4.051, 19.243], [5.505, 9.558, 21.697], [8.029, 2.58, 19.28], [6.404, 2.656, 18.07], [2.73, 4.306, 23.445], [9.282, 2.551, 23.089], [0.245, 6.052, 21.689], [0.73, 7.934, 15.658], [7.984, 7.806, 23.462], [6.615, 4.306, 21.988], [-0.073, 4.302, 23.506], [3.799, 1.083, 18.769], [2.777, 2.553, 21.488], [9.293, 4.272, 19.515], [2.731, 7.807, 23.439], [1.774, 7.815, 19.74], [8.338, 9.558, 19.308], [8.963, 3.106, 17.308], [9.279, 6.051, 23.088], [9.61, 9.315, 17.571], [7.984, 4.304, 23.462], [8.034, 9.563, 21.506], [0.145, 4.353, 17.952], [-0.069, 0.802, 23.509], [9.015, 0.916, 18.623], [6.619, 0.806, 21.991], [4.632, 9.232, 18.834], [5.504, 2.555, 21.698], [6.614, 7.806, 21.989], [1.381, 4.313, 19.796], [6.965, 6.041, 17.884], [7.326, 3.588, 15.808], [9.628, 6.135, 17.666], [3.072, 1.31, 15.523], [0.247, 9.209, 12.244], [1.539, 3.266, 13.795], [3.133, 8.841, 15.491], [4.746, 1.338, 14.574], [4.736, 5.516, 14.928], [1.444, 2.675, 17.658], [8.604, 4.224, 14.07], [9.198, 6.767, 13.845], [5.651, 0.597, 18.421], [0.825, 5.949, 14.613], [3.005, 6.535, 14.767], [8.675, 9.596, 15.006], [6.793, 8.495, 14.758], [1.993, 9.618, 13.718], [5.052, 9.908, 14.783], [0.022, 9.463, 14.314]]}, "run_times": ["melt and quench of 2 cells with the learned potential PET-MAD, 64 runs (164 atoms): 2,047 to 6,307 s each on 4 vCPUs (AMD EPYC, Intel Xeon).", "r²SCAN relaxation, 128 runs (164 atoms): 174 to 1,179 s each on 16 vCPUs (AMD EPYC, Intel Xeon).", "HSE06 single point, 4 runs (164 atoms): 700 to 747 s each on 16 vCPUs (AMD EPYC)."]}